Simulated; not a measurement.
{"material": "Ni₃B on 4H-SiC(0001)", "family": "contacts to silicon carbide", "design": {"semiconductor": "4H-SiC", "face": "(0001)", "contact": "Ni3B"}, "name": "Ni₃B on 4H-SiC(0001)", "semiconductor": "4H-SiC", "semiconductor_face": "(0001)", "contact": "Ni3B", "contact_structure": "relaxed from COD 8102955", "contact_space_group": "Pnma", "spin": "none, so any magnetic order is left out", "terminating_element": null, "segregated_element": null, "method": "Periodic cells of alternating semiconductor and contact, each with two interfaces and its own orientation of the contact, which takes the strain. The learned potential PET-MAD chose each cell's endings and arrangement. Our DFT code then relaxed all but the semiconductor's middle in r²SCAN (PAW, 480 eV). A barrier joins r²SCAN's Fermi level to the bulk's HSE06 band edges through the electrostatic potential in that middle, with spin–orbit coupling in the valence edge. It is the named face's, and the interface energy is the mean of that face's and the opposite one's. The interface energy is against the bulk semiconductor and the strained contact, whose strain energy is the learned potential's, at the chemical potentials given, which are in the middle of any range that is left free, and against the pure element for any added atoms. That with no reservoir has each cell at the potentials that favour it least, of those that the two crystals allow. A relaxation has settled once its forces are under 0.12 eV/Å and the next step promises under 0.03 eV, or once they are under 0.35 eV/Å and two steps have gained under 0.03 eV.", "check_against_measurements": {"summary": "This method failed its comparison with measurements on such contacts. Against 8 published barriers of cleanly laid or reacted contacts on bare 6H-SiC, it was 0.39 eV off (root mean square), and 0.18 eV too high on average. Seven more, on oxygen-covered 3C-SiC, were 0.71 eV too low. Over all 15, the difference between two contacts was 0.51 eV off, which is worse than the 0.41 eV of predicting none, and had the right sign in only 12 of 23 pairs that differ by 0.2 eV or more. Most compounds, and interface energies, are unchecked. The calculated gaps are 0.11 to 0.14 eV under the measured ones in Hara's thesis (Kyoto University). So these values are this method's, and aren't known to be a real contact's.", "properties": {}}, "notes": ["on this polar face the barrier is rough, as the potential's slope in the semiconductor's middle is followed in a straight line to the face", "every interface is clean and at 0 K; the search lets the outer 3 to 4 Å of each crystal mix, which for a reactive metal can take up most or all of the contact, as that may be only 11 Å thick", "the search is short and can miss the lowest arrangement, and the barriers have no image lowering or band bending", "the k-mesh is shifted to leave out the zone's centre, so states at a band's very edge aren't sampled; a negative barrier means that the Fermi level lies in the band, and its size is rough", "VASP supplied the band edges' small steps from the k-mesh to the true extrema, and the spin–orbit shift", "the search could add or remove outer atoms, so the element that meets the contact needn't be the one that usually ends this face"], "electron_barrier_eV": 1.24, "hole_barrier_eV": 1.89, "hse06_band_gap_eV": 3.14, "interface_energy_J_per_m2": 1.38, "interface_energy_with_no_reservoir_J_per_m2": 1.91, "values_are": "means over the cells", "cells_without_a_result": 0, "barrier_standard_error_eV": 0.16, "barrier_standard_error_is": "from the 0.27 eV by which such a contact's cells usually scatter", "chemical_potentials_against_the_elements_eV": {"Si": -0.36, "C": -0.36, "Ni": -0.16, "B": -0.48}, "cells": [{"contact_face": "(010)", "contact_strains_percent": [3.7, -5.5], "area_angstrom2": 65.5, "formula": "C64B24Ni82Si74", "electron_barrier_eV": 1.35, "hole_barrier_eV": 1.79, "interface_energy_J_per_m2": 1.32, "rough_electron_barrier_at_the_opposite_face_eV": 1.38, "k_mesh": [6, 2, 1], "largest_force_eV_per_angstrom": 0.079, "relaxation_settled": true, "thickest_mixed_layer_angstrom": 0.6, "contact_atoms": 106, "contact_atoms_over_3.6_angstrom_from_the_semiconductors": 68, "structure_from_the_learned_potential": {"lattice_angstrom": [[0.0, 5.327, 0.0], [-12.303, 0.0, 0.0], [-2.036, 1.359, 37.28]], "species": ["B", "B", "Ni", "Ni", "B", "B", "B", "B", "Ni", "Ni", "Ni", "Ni", "Ni", "Ni", "Ni", "Ni", "Ni", "Ni", "Ni", "Ni", "Ni", "Ni", "Ni", "Ni", "Si", "Si", "Si", "Si", "Si", "Si", "Si", "Si", "C", "C", "C", "C", "C", "C", "C", "C", "Si", "Si", "Si", "Si", "Si", "Si", "Si", "Si", "C", "C", "C", "C", "C", "C", "C", "C", "Si", "Si", "Si", "Si", "Si", "Si", "Si", "Si", "C", "C", "C", "C", "C", "C", "C", "C", "Si", "Si", "Si", "Si", "Si", "Si", "Si", "Si", "C", "C", "C", "C", "C", "C", "C", "C", "Si", "Si", "Si", "Si", "Si", "Si", "Si", "Si", "C", "C", "C", "C", "C", "C", "C", "C", "Si", "Si", "Si", "Si", "Si", "Si", "Si", "Si", "C", "C", "C", "C", "C", "C", "C", "C", "Si", "Si", "Si", "Si", "Si", "Si", "Si", "Si", "C", "C", "C", "C", "C", "C", "C", "C", "Si", "Si", "Si", "Si", "Si", "Si", "Si", "Si", "C", "C", "C", "C", "C", "C", "C", "C", "Si", "Si", "Si", "Si", "Si", "Si", "Si", "Si", "Ni", "Ni", "Ni", "Ni", "Si", "Si", "Ni", "Ni", "Ni", "Ni", "Ni", "Ni", "B", "B", "Ni", "Ni", "B", "B", "Ni", "Ni", "Ni", "Ni", "B", "B", "Ni", "Ni", "Ni", "Ni", "Ni", "Ni", "Ni", "Ni", "Ni", "Ni", "Ni", "Ni", "Ni", "Ni", "Ni", "Ni", "Ni", "Ni", "B", "B", "B", "B", "B", "B", "Ni", "Ni", "Ni", "Ni", "Ni", "Ni", "Ni", "Ni", "Ni", "Ni", "Ni", "Ni", "Ni", "Ni", "Ni", "Ni", "Ni", "Ni", "B", "B", "B", "B", "B", "B", "Ni", "Ni", "Ni", "Ni", "Ni", "Ni", "Ni", "Ni", "Ni", "Ni", "Ni", "Ni"], "cartesian_positions_angstrom": [[-5.132, 0.106, -13.211], [-2.561, 2.768, -13.21], [-8.476, 1.918, -13.165], [-11.518, 4.583, -13.163], [-6.618, 2.741, -13.182], [-1.076, 0.074, -13.181], [-10.677, 2.716, -13.119], [-9.317, 0.052, -13.119], [-0.182, 1.894, -13.132], [-7.507, 4.564, -13.134], [-4.369, 2.019, -13.151], [-3.322, 4.684, -13.151], [-1.314, 3.775, -12.081], [-6.376, 1.115, -12.081], [-5.522, 3.919, -11.887], [-2.17, 1.258, -11.886], [-10.416, 1.17, -11.8], [-9.577, 3.834, -11.801], [-0.104, 0.166, -11.034], [-7.588, 2.828, -11.033], [-4.324, 0.762, -11.008], [-3.364, 3.432, -11.005], [-8.348, 0.409, -10.952], [-11.644, 3.071, -10.953], [-10.581, 4.761, -9.902], [-9.412, 2.098, -9.901], [-1.446, 4.096, -9.827], [-6.239, 1.43, -9.827], [-4.79, 4.454, -9.664], [-2.907, 1.793, -9.664], [-0.447, 1.761, -9.634], [-7.248, 4.424, -9.633], [-10.723, 4.504, -7.96], [-9.272, 1.841, -7.96], [-1.534, 4.412, -7.914], [-6.156, 1.749, -7.914], [-0.03, 1.764, -7.813], [-7.661, 4.428, -7.811], [-4.601, 4.409, -7.8], [-3.09, 1.746, -7.8], [-7.721, 0.905, -7.288], [-12.273, 3.568, -7.288], [-10.767, 0.921, -7.271], [-9.227, 3.585, -7.27], [-3.057, 3.531, -7.221], [-4.633, 0.868, -7.221], [-1.55, 0.851, -7.211], [-6.14, 3.515, -7.21], [-12.287, 3.565, -5.376], [-1.54, 0.872, -5.331], [-9.233, 3.559, -5.369], [-10.759, 0.896, -5.369], [-6.149, 3.536, -5.331], [-7.704, 0.902, -5.376], [-3.064, 3.546, -5.336], [-4.625, 0.882, -5.336], [-10.76, 4.45, -4.728], [-12.298, 1.781, -4.734], [-7.694, 4.445, -4.734], [-9.232, 1.786, -4.728], [-4.611, 4.431, -4.715], [-6.162, 1.768, -4.715], [-1.527, 4.432, -4.715], [-3.079, 1.767, -4.715], [-10.765, 4.44, -2.836], [-12.303, 1.776, -2.836], [-7.69, 4.44, -2.836], [-9.227, 1.776, -2.836], [-4.614, 4.44, -2.836], [-6.152, 1.776, -2.836], [-1.538, 4.44, -2.836], [-3.076, 1.776, -2.836], [-9.227, 5.327, -2.205], [-10.765, 2.664, -2.205], [-6.152, 5.327, -2.205], [-7.69, 2.664, -2.205], [-3.076, 5.327, -2.205], [-4.614, 2.664, -2.205], [0.0, 0.0, -2.205], [-1.538, 2.664, -2.205], [-9.227, 5.327, -0.312], [-10.765, 2.664, -0.312], [-6.152, 5.327, -0.312], [-7.69, 2.664, -0.312], [-3.076, 5.327, -0.312], [-4.614, 2.664, -0.312], [0.0, 0.0, -0.312], [-1.538, 2.664, -0.312], [-10.765, 4.44, 0.312], [-12.303, 1.776, 0.312], [-7.69, 4.44, 0.312], [-9.227, 1.776, 0.312], [-4.614, 4.44, 0.312], [-6.152, 1.776, 0.312], [-1.538, 4.44, 0.312], [-3.076, 1.776, 0.312], [-10.765, 4.44, 2.199], [-12.303, 1.776, 2.199], [-7.69, 4.44, 2.199], [-9.227, 1.776, 2.199], [-4.614, 4.44, 2.199], [-6.152, 1.776, 2.199], [-1.538, 4.44, 2.199], [-3.076, 1.776, 2.199], [-12.303, 3.552, 2.83], [-1.538, 0.888, 2.83], [-9.227, 3.552, 2.83], [-10.765, 0.888, 2.83], [-6.152, 3.552, 2.83], [-7.69, 0.888, 2.83], [-3.076, 3.552, 2.83], [-4.614, 0.888, 2.83], [-12.309, 3.554, 4.726], [-1.543, 0.888, 4.731], [-9.226, 3.561, 4.717], [-10.765, 0.897, 4.717], [-6.145, 3.551, 4.731], [-7.683, 0.89, 4.727], [-3.075, 3.546, 4.738], [-4.614, 0.882, 4.738], [-10.771, 4.449, 5.325], [-12.308, 1.774, 5.344], [-7.683, 4.438, 5.345], [-9.221, 1.786, 5.326], [-4.607, 4.432, 5.369], [-6.147, 1.779, 5.359], [-1.542, 4.443, 5.358], [-3.082, 1.769, 5.369], [-9.218, 1.794, 7.202], [-10.773, 4.459, 7.202], [-7.684, 4.438, 7.238], [-0.004, 1.773, 7.237], [-1.54, 4.448, 7.259], [-6.148, 1.784, 7.261], [-3.087, 1.76, 7.273], [-4.601, 4.423, 7.274], [-9.235, 0.022, 7.808], [-10.756, 2.686, 7.807], [-1.549, 2.67, 7.861], [-6.138, 5.333, 7.862], [-12.298, 5.322, 7.881], [-7.694, 2.658, 7.882], [-3.076, 5.314, 7.929], [-4.612, 2.65, 7.931], [-10.76, 2.704, 9.668], [-9.235, 0.04, 9.669], [-6.149, 5.332, 9.742], [-1.544, 2.67, 9.74], [-12.301, 5.308, 9.808], [-7.699, 2.644, 9.809], [-3.074, 5.292, 9.852], [-4.622, 2.629, 9.855], [-12.282, 1.817, 10.238], [-7.714, 4.479, 10.24], [-10.667, 4.432, 10.413], [-9.328, 1.768, 10.416], [-2.999, 1.746, 10.466], [-4.692, 4.412, 10.471], [-1.527, 4.395, 10.526], [-6.166, 1.731, 10.528], [-11.93, 0.266, 11.919], [-8.057, 2.921, 11.927], [-3.347, 5.246, 12.038], [-4.324, 2.584, 12.04], [-12.221, 2.53, 12.516], [-7.75, 5.186, 12.519], [-9.866, 4.362, 12.751], [-10.117, 1.695, 12.756], [-1.332, 4.27, 12.856], [-6.34, 1.604, 12.857], [-2.124, 1.791, 12.859], [-5.541, 4.459, 12.862], [-2.499, 0.173, 14.057], [-5.172, 2.839, 14.059], [-3.329, 3.616, 14.118], [-4.337, 0.957, 14.119], [-9.274, 2.899, 14.138], [-10.693, 0.235, 14.148], [-0.241, 0.938, 14.186], [-7.42, 3.598, 14.188], [-8.392, 1.037, 14.284], [-11.58, 3.701, 14.286], [-1.128, 2.84, 14.332], [-6.542, 0.175, 14.334], [-9.541, 4.458, 15.346], [-1.394, 4.46, 15.415], [-5.42, 4.337, 15.404], [-10.427, 1.799, 15.348], [-2.244, 1.67, 15.402], [-6.271, 1.796, 15.417], [-0.203, 2.52, 16.267], [-4.23, 2.496, 16.258], [-8.363, 2.563, 16.261], [-11.605, 5.226, 16.263], [-3.433, 5.157, 16.257], [-7.464, 5.184, 16.265], [-9.468, 0.668, 17.46], [-1.282, 0.64, 17.497], [-5.373, 0.644, 17.501], [-10.505, 3.329, 17.46], [-2.286, 3.302, 17.502], [-6.382, 3.308, 17.498], [-11.305, 1.45, 17.498], [-3.118, 1.409, 17.504], [-7.216, 1.438, 17.491], [-0.445, 4.096, 17.498], [-4.549, 4.076, 17.502], [-8.669, 4.116, 17.496], [-11.605, 5.199, 18.732], [-3.4, 5.173, 18.738], [-7.51, 5.196, 18.73], [-0.156, 2.526, 18.738], [-4.259, 2.518, 18.738], [-8.366, 2.534, 18.725], [-9.562, 4.417, 19.555], [-1.344, 4.418, 19.572], [-5.457, 4.423, 19.565], [-10.41, 1.758, 19.557], [-2.203, 1.74, 19.568], [-6.317, 1.765, 19.567], [-11.519, 3.62, 20.819], [-3.316, 3.619, 20.797], [-7.433, 3.645, 20.794], [-0.238, 0.955, 20.822], [-4.339, 0.975, 20.797], [-8.445, 0.967, 20.793], [-9.277, 2.853, 20.806], [-1.054, 2.839, 20.801], [-5.158, 2.86, 20.801], [-10.705, 0.182, 20.792], [-2.496, 0.177, 20.814], [-6.605, 0.2, 20.803], [-9.556, 4.429, 22.044], [-1.342, 4.392, 22.051], [-5.471, 4.429, 22.039], [-10.419, 1.73, 22.045], [-2.205, 1.756, 22.049], [-6.294, 1.771, 22.041], [-0.158, 2.501, 22.914], [-4.243, 2.559, 22.891], [-8.364, 2.522, 22.822], [-11.603, 5.166, 22.915], [-3.402, 5.18, 22.823], [-7.519, 5.226, 22.889]]}, "structure_relaxed_in_r2scan": {"lattice_angstrom": [[0.0, 5.327, 0.0], [-12.303, 0.0, 0.0], [-2.039, 1.356, 37.288]], "species": ["B", "B", "Ni", "Ni", "B", "B", "B", "B", "Ni", "Ni", "Ni", "Ni", "Ni", "Ni", "Ni", "Ni", "Ni", "Ni", "Ni", "Ni", "Ni", "Ni", "Ni", "Ni", "Si", "Si", "Si", "Si", "Si", "Si", "Si", "Si", "C", "C", "C", "C", "C", "C", "C", "C", "Si", "Si", "Si", "Si", "Si", "Si", "Si", "Si", "C", "C", "C", "C", "C", "C", "C", "C", "Si", "Si", "Si", "Si", "Si", "Si", "Si", "Si", "C", "C", "C", "C", "C", "C", "C", "C", "Si", "Si", "Si", "Si", "Si", "Si", "Si", "Si", "C", "C", "C", "C", "C", "C", "C", "C", "Si", "Si", "Si", "Si", "Si", "Si", "Si", "Si", "C", "C", "C", "C", "C", "C", "C", "C", "Si", "Si", "Si", "Si", "Si", "Si", "Si", "Si", "C", "C", "C", "C", "C", "C", "C", "C", "Si", "Si", "Si", "Si", "Si", "Si", "Si", "Si", "C", "C", "C", "C", "C", "C", "C", "C", "Si", "Si", "Si", "Si", "Si", "Si", "Si", "Si", "C", "C", "C", "C", "C", "C", "C", "C", "Si", "Si", "Si", "Si", "Si", "Si", "Si", "Si", "Ni", "Ni", "Ni", "Ni", "Si", "Si", "Ni", "Ni", "Ni", "Ni", "Ni", "Ni", "B", "B", "Ni", "Ni", "B", "B", "Ni", "Ni", "Ni", "Ni", "B", "B", "Ni", "Ni", "Ni", "Ni", "Ni", "Ni", "Ni", "Ni", "Ni", "Ni", "Ni", "Ni", "Ni", "Ni", "Ni", "Ni", "Ni", "Ni", "B", "B", "B", "B", "B", "B", "Ni", "Ni", "Ni", "Ni", "Ni", "Ni", "Ni", "Ni", "Ni", "Ni", "Ni", "Ni", "Ni", "Ni", "Ni", "Ni", "Ni", "Ni", "B", "B", "B", "B", "B", "B", "Ni", "Ni", "Ni", "Ni", "Ni", "Ni", "Ni", "Ni", "Ni", "Ni", "Ni", "Ni"], "cartesian_positions_angstrom": [[-5.119, 0.123, -13.243], [-2.57, 2.783, -13.241], [-8.48, 1.938, -13.154], [-11.51, 4.6, -13.15], [-6.616, 2.755, -13.189], [-1.073, 0.088, -13.188], [-10.668, 2.721, -13.105], [-9.324, 0.058, -13.101], [-0.18, 1.92, -13.16], [-7.509, 4.588, -13.163], [-4.376, 2.035, -13.16], [-3.315, 4.695, -13.162], [-1.325, 3.778, -12.092], [-6.364, 1.116, -12.093], [-5.518, 3.966, -11.918], [-2.174, 1.299, -11.918], [-10.425, 1.173, -11.751], [-9.566, 3.836, -11.751], [-0.143, 0.164, -11.039], [-7.546, 2.828, -11.039], [-4.309, 0.791, -10.999], [-3.382, 3.458, -10.999], [-8.324, 0.417, -10.963], [-11.668, 3.079, -10.962], [-10.638, 4.746, -9.895], [-9.357, 2.084, -9.896], [-1.455, 4.045, -9.824], [-6.235, 1.378, -9.824], [-4.795, 4.483, -9.658], [-2.898, 1.82, -9.658], [-0.444, 1.749, -9.625], [-7.249, 4.412, -9.624], [-10.728, 4.497, -7.961], [-9.265, 1.833, -7.961], [-1.535, 4.409, -7.915], [-6.156, 1.745, -7.915], [-0.028, 1.759, -7.805], [-7.663, 4.423, -7.805], [-4.603, 4.412, -7.797], [-3.088, 1.748, -7.797], [-7.711, 0.899, -7.283], [-12.282, 3.563, -7.283], [-10.766, 0.915, -7.272], [-9.228, 3.579, -7.271], [-3.06, 3.531, -7.223], [-4.631, 0.868, -7.223], [-1.55, 0.852, -7.208], [-6.14, 3.516, -7.208], [-12.291, 3.562, -5.369], [-1.541, 0.87, -5.326], [-9.237, 3.555, -5.365], [-10.756, 0.891, -5.365], [-6.149, 3.534, -5.326], [-7.702, 0.898, -5.369], [-3.064, 3.546, -5.332], [-4.626, 0.882, -5.332], [-10.762, 4.446, -4.73], [-12.298, 1.776, -4.737], [-7.695, 4.44, -4.737], [-9.231, 1.782, -4.73], [-4.61, 4.432, -4.718], [-6.161, 1.767, -4.717], [-1.529, 4.431, -4.717], [-3.079, 1.768, -4.718], [-10.765, 4.44, -2.836], [-12.303, 1.776, -2.836], [-7.69, 4.44, -2.836], [-9.227, 1.776, -2.836], [-4.614, 4.44, -2.836], [-6.152, 1.776, -2.836], [-1.538, 4.44, -2.836], [-3.076, 1.776, -2.836], [-9.227, 5.327, -2.205], [-10.765, 2.664, -2.205], [-6.152, 5.327, -2.205], [-7.69, 2.664, -2.205], [-3.076, 5.327, -2.205], [-4.614, 2.664, -2.205], [0.0, 0.0, -2.205], [-1.538, 2.664, -2.205], [-9.227, 5.327, -0.312], [-10.765, 2.664, -0.312], [-6.152, 5.327, -0.312], [-7.69, 2.664, -0.312], [-3.076, 5.327, -0.312], [-4.614, 2.664, -0.312], [0.0, 0.0, -0.312], [-1.538, 2.664, -0.312], [-10.765, 4.44, 0.312], [-12.303, 1.776, 0.312], [-7.69, 4.44, 0.312], [-9.227, 1.776, 0.312], [-4.614, 4.44, 0.312], [-6.152, 1.776, 0.312], [-1.538, 4.44, 0.312], [-3.076, 1.776, 0.312], [-10.765, 4.44, 2.199], [-12.303, 1.776, 2.199], [-7.69, 4.44, 2.199], [-9.227, 1.776, 2.199], [-4.614, 4.44, 2.199], [-6.152, 1.776, 2.199], [-1.538, 4.44, 2.199], [-3.076, 1.776, 2.199], [-12.303, 3.552, 2.83], [-1.538, 0.888, 2.83], [-9.227, 3.552, 2.83], [-10.765, 0.888, 2.83], [-6.152, 3.552, 2.83], [-7.69, 0.888, 2.83], [-3.076, 3.552, 2.83], [-4.614, 0.888, 2.83], [-12.308, 3.554, 4.723], [-1.542, 0.888, 4.726], [-9.226, 3.561, 4.714], [-10.765, 0.897, 4.714], [-6.146, 3.552, 4.726], [-7.683, 0.89, 4.724], [-3.072, 3.548, 4.734], [-4.616, 0.884, 4.734], [-10.77, 4.451, 5.328], [-12.307, 1.774, 5.345], [-7.684, 4.438, 5.345], [-9.221, 1.787, 5.328], [-4.607, 4.434, 5.366], [-6.15, 1.782, 5.361], [-1.538, 4.446, 5.36], [-3.081, 1.77, 5.366], [-9.22, 1.797, 7.201], [-10.77, 4.461, 7.2], [-7.684, 4.439, 7.232], [-0.003, 1.776, 7.232], [-1.535, 4.45, 7.258], [-6.151, 1.786, 7.259], [-3.085, 1.765, 7.264], [-4.603, 4.429, 7.264], [-9.231, 0.026, 7.811], [-10.759, 2.69, 7.81], [-1.547, 2.67, 7.862], [-6.14, 5.334, 7.864], [-12.292, 5.327, 7.889], [-7.698, 2.662, 7.891], [-3.075, 5.318, 7.922], [-4.612, 2.655, 7.923], [-10.762, 2.711, 9.665], [-9.226, 0.047, 9.665], [-6.145, 5.338, 9.736], [-1.54, 2.675, 9.735], [-12.286, 5.323, 9.811], [-7.704, 2.659, 9.814], [-3.069, 5.302, 9.838], [-4.617, 2.638, 9.84], [-12.277, 1.836, 10.258], [-7.712, 4.499, 10.26], [-10.641, 4.432, 10.425], [-9.349, 1.768, 10.427], [-2.998, 1.754, 10.46], [-4.686, 4.418, 10.462], [-1.52, 4.406, 10.518], [-6.165, 1.742, 10.519], [-11.925, 0.214, 11.922], [-8.065, 2.872, 11.93], [-3.357, 5.264, 12.062], [-4.317, 2.6, 12.064], [-12.278, 2.482, 12.518], [-7.701, 5.142, 12.519], [-9.837, 4.371, 12.74], [-10.149, 1.703, 12.743], [-1.354, 4.248, 12.844], [-6.32, 1.585, 12.844], [-2.163, 1.791, 12.886], [-5.508, 4.458, 12.883], [-2.501, 0.169, 14.078], [-5.172, 2.834, 14.075], [-3.324, 3.608, 14.139], [-4.348, 0.946, 14.138], [-9.275, 2.893, 14.108], [-10.698, 0.228, 14.117], [-0.258, 0.924, 14.192], [-7.41, 3.588, 14.191], [-8.398, 1.013, 14.251], [-11.577, 3.675, 14.254], [-1.14, 2.839, 14.331], [-6.53, 0.175, 14.33], [-9.547, 4.453, 15.331], [-1.385, 4.451, 15.417], [-5.429, 4.336, 15.417], [-10.425, 1.792, 15.333], [-2.238, 1.672, 15.419], [-6.284, 1.788, 15.416], [-0.194, 2.518, 16.263], [-4.238, 2.496, 16.262], [-8.369, 2.562, 16.252], [-11.603, 5.226, 16.256], [-3.428, 5.16, 16.262], [-7.475, 5.182, 16.258], [-9.471, 0.668, 17.452], [-1.279, 0.643, 17.504], [-5.379, 0.652, 17.501], [-10.503, 3.332, 17.453], [-2.284, 3.313, 17.504], [-6.386, 3.309, 17.501], [-11.314, 1.446, 17.498], [-3.116, 1.414, 17.504], [-7.226, 1.435, 17.48], [-0.436, 4.095, 17.49], [-4.551, 4.081, 17.499], [-8.659, 4.11, 17.495], [-11.606, 5.199, 18.732], [-3.411, 5.181, 18.739], [-7.514, 5.2, 18.724], [-0.154, 2.533, 18.736], [-4.252, 2.525, 18.738], [-8.362, 2.529, 18.722], [-9.564, 4.404, 19.556], [-1.351, 4.416, 19.57], [-5.463, 4.415, 19.565], [-10.409, 1.756, 19.555], [-2.201, 1.734, 19.572], [-6.311, 1.758, 19.564], [-11.525, 3.616, 20.83], [-3.317, 3.614, 20.802], [-7.436, 3.634, 20.797], [-0.234, 0.947, 20.833], [-4.338, 0.965, 20.802], [-8.449, 0.958, 20.794], [-9.284, 2.846, 20.812], [-1.054, 2.834, 20.798], [-5.161, 2.852, 20.802], [-10.704, 0.176, 20.784], [-2.489, 0.173, 20.822], [-6.606, 0.192, 20.802], [-9.566, 4.431, 22.046], [-1.336, 4.382, 22.051], [-5.462, 4.425, 22.037], [-10.427, 1.72, 22.043], [-2.2, 1.761, 22.052], [-6.308, 1.765, 22.038], [-0.149, 2.505, 22.936], [-4.25, 2.554, 22.884], [-8.378, 2.535, 22.825], [-11.615, 5.172, 22.938], [-3.39, 5.193, 22.827], [-7.519, 5.221, 22.881]]}}, {"contact_face": "(001)", "contact_strains_percent": [3.7, -6.2], "area_angstrom2": 32.8, "formula": "C32B11Ni35Si37", "electron_barrier_eV": 1.34, "hole_barrier_eV": 1.8, "interface_energy_J_per_m2": 1.41, "rough_electron_barrier_at_the_opposite_face_eV": 1.35, "k_mesh": [6, 4, 1], "largest_force_eV_per_angstrom": 0.111, "relaxation_settled": true, "thickest_mixed_layer_angstrom": 0.6, "contact_atoms": 46, "contact_atoms_over_3.6_angstrom_from_the_semiconductors": 26, "structure_from_the_learned_potential": {"lattice_angstrom": [[0.0, 5.327, 0.0], [-6.152, 0.0, 0.0], [-3.067, 0.121, 35.096]], "species": ["Ni", "Ni", "Ni", "B", "B", "Ni", "Ni", "Ni", "Ni", "Ni", "Ni", "Si", "Si", "Si", "Si", "C", "C", "C", "C", "Si", "Si", "Si", "Si", "C", "C", "C", "C", "Si", "Si", "Si", "Si", "C", "C", "C", "C", "Si", "Si", "Si", "Si", "C", "C", "C", "C", "Si", "Si", "Si", "Si", "C", "C", "C", "C", "Si", "Si", "Si", "Si", "C", "C", "C", "C", "Si", "Si", "Si", "Si", "C", "C", "C", "C", "Si", "Si", "Si", "Si", "C", "C", "C", "C", "Si", "Si", "Si", "Si", "Ni", "Ni", "B", "Si", "Ni", "Ni", "Ni", "B", "Ni", "B", "Ni", "Ni", "Ni", "Ni", "Ni", "B", "B", "Ni", "Ni", "Ni", "Ni", "Ni", "Ni", "B", "B", "Ni", "Ni", "Ni", "Ni", "Ni", "Ni", "B", "B", "Ni", "Ni", "Ni"], "cartesian_positions_angstrom": [[-4.955, 5.087, -13.181], [-1.207, 5.087, -13.18], [-3.08, 1.411, -13.113], [-0.006, 3.554, -12.755], [-3.081, 4.844, -12.336], [-0.006, 1.67, -12.185], [-4.294, 3.204, -11.697], [-1.868, 3.205, -11.695], [-4.265, 0.775, -11.015], [-1.895, 0.774, -11.013], [-6.154, 4.597, -10.969], [-6.153, 1.435, -9.912], [-3.082, 2.168, -9.779], [-4.364, 4.354, -9.669], [-1.788, 4.351, -9.666], [-6.153, 1.752, -7.984], [-3.077, 1.818, -7.876], [-4.602, 4.428, -7.813], [-1.55, 4.426, -7.812], [-6.151, 3.528, -7.275], [-4.61, 0.899, -7.273], [-1.543, 0.898, -7.273], [-3.077, 3.55, -7.162], [-6.151, 3.539, -5.369], [-1.536, 0.893, -5.369], [-3.076, 3.552, -5.305], [-4.616, 0.894, -5.37], [-4.621, 4.442, -4.723], [-6.152, 1.775, -4.725], [-1.53, 4.441, -4.723], [-3.076, 1.771, -4.717], [-4.614, 4.44, -2.836], [-6.152, 1.776, -2.836], [-1.538, 4.44, -2.836], [-3.076, 1.776, -2.836], [-3.076, 5.327, -2.205], [-4.614, 2.664, -2.205], [0.0, 0.0, -2.205], [-1.538, 2.664, -2.205], [-3.076, 5.327, -0.312], [-4.614, 2.664, -0.312], [0.0, 0.0, -0.312], [-1.538, 2.664, -0.312], [-4.614, 4.44, 0.312], [-6.152, 1.776, 0.312], [-1.538, 4.44, 0.312], [-3.076, 1.776, 0.312], [-4.614, 4.44, 2.199], [-6.152, 1.776, 2.199], [-1.538, 4.44, 2.199], [-3.076, 1.776, 2.199], [-6.152, 3.552, 2.83], [-1.538, 0.888, 2.83], [-3.076, 3.552, 2.83], [-4.614, 0.888, 2.83], [-6.151, 3.551, 4.725], [-1.538, 0.89, 4.732], [-3.075, 3.555, 4.73], [-4.613, 0.89, 4.732], [-4.618, 4.439, 5.344], [-6.151, 1.777, 5.349], [-1.533, 4.439, 5.344], [-3.076, 1.782, 5.352], [-1.527, 4.438, 7.237], [-4.623, 4.437, 7.237], [-6.151, 1.776, 7.25], [-3.074, 1.785, 7.255], [-3.076, 5.314, 7.829], [-1.523, 2.671, 7.875], [-4.627, 2.67, 7.876], [-6.151, 5.334, 7.886], [-3.077, 5.302, 9.705], [-1.515, 2.665, 9.793], [-6.154, 5.329, 9.8], [-4.641, 2.665, 9.795], [-3.076, 1.746, 10.242], [-1.558, 4.476, 10.443], [-4.597, 4.477, 10.443], [-6.152, 1.741, 10.54], [-4.275, 2.704, 12.019], [-1.87, 2.699, 12.022], [-3.077, 1.115, 12.273], [-6.149, 3.749, 12.595], [-1.833, 5.071, 12.864], [-4.316, 5.072, 12.865], [-6.148, 1.405, 12.965], [-3.074, 3.64, 13.588], [-3.076, 1.727, 14.09], [-6.152, 4.966, 14.257], [-1.217, 3.288, 14.459], [-4.933, 3.289, 14.459], [-1.198, 0.818, 15.222], [-4.953, 0.818, 15.222], [-3.075, 4.478, 15.462], [-6.15, 2.33, 15.843], [-3.075, 1.056, 16.12], [-6.151, 4.262, 16.424], [-4.249, 2.617, 16.68], [-1.9, 2.617, 16.681], [-1.892, 5.396, 17.485], [-4.255, 5.397, 17.486], [-6.15, 1.616, 17.745], [-3.074, 3.78, 17.896], [-6.15, 5.054, 18.364], [-3.074, 1.91, 18.777], [-4.967, 3.495, 18.814], [-1.181, 3.493, 18.815], [-1.182, 0.74, 19.737], [-4.965, 0.74, 19.738], [-3.073, 4.557, 19.813], [-6.149, 2.35, 20.054], [-3.073, 1.07, 20.691], [-6.149, 4.203, 20.876], [-4.267, 2.699, 21.004], [-1.878, 2.698, 21.006]]}, "structure_relaxed_in_r2scan": {"lattice_angstrom": [[0.0, 5.327, 0.0], [-6.152, 0.0, 0.0], [-3.071, 0.125, 35.105]], "species": ["Ni", "Ni", "Ni", "B", "B", "Ni", "Ni", "Ni", "Ni", "Ni", "Ni", "Si", "Si", "Si", "Si", "C", "C", "C", "C", "Si", "Si", "Si", "Si", "C", "C", "C", "C", "Si", "Si", "Si", "Si", "C", "C", "C", "C", "Si", "Si", "Si", "Si", "C", "C", "C", "C", "Si", "Si", "Si", "Si", "C", "C", "C", "C", "Si", "Si", "Si", "Si", "C", "C", "C", "C", "Si", "Si", "Si", "Si", "C", "C", "C", "C", "Si", "Si", "Si", "Si", "C", "C", "C", "C", "Si", "Si", "Si", "Si", "Ni", "Ni", "B", "Si", "Ni", "Ni", "Ni", "B", "Ni", "B", "Ni", "Ni", "Ni", "Ni", "Ni", "B", "B", "Ni", "Ni", "Ni", "Ni", "Ni", "Ni", "B", "B", "Ni", "Ni", "Ni", "Ni", "Ni", "Ni", "B", "B", "Ni", "Ni", "Ni"], "cartesian_positions_angstrom": [[-4.946, 5.078, -13.18], [-1.21, 5.078, -13.18], [-3.078, 1.411, -13.106], [-0.002, 3.553, -12.744], [-3.078, 4.839, -12.331], [-0.002, 1.664, -12.199], [-4.302, 3.194, -11.679], [-1.854, 3.194, -11.68], [-4.257, 0.781, -11.005], [-1.898, 0.782, -11.005], [-6.154, 4.614, -10.961], [-6.153, 1.424, -9.916], [-3.078, 2.181, -9.769], [-4.365, 4.371, -9.664], [-1.79, 4.371, -9.664], [-6.152, 1.761, -7.992], [-3.077, 1.83, -7.872], [-4.597, 4.435, -7.812], [-1.557, 4.435, -7.813], [-6.153, 3.537, -7.286], [-4.612, 0.906, -7.28], [-1.542, 0.906, -7.28], [-3.077, 3.557, -7.159], [-6.152, 3.536, -5.369], [-1.535, 0.892, -5.366], [-3.076, 3.55, -5.299], [-4.617, 0.892, -5.366], [-4.622, 4.44, -4.729], [-6.152, 1.775, -4.731], [-1.53, 4.44, -4.729], [-3.076, 1.771, -4.723], [-4.614, 4.44, -2.836], [-6.152, 1.776, -2.836], [-1.538, 4.44, -2.836], [-3.076, 1.776, -2.836], [-3.076, 5.327, -2.205], [-4.614, 2.664, -2.205], [0.0, 0.0, -2.205], [-1.538, 2.664, -2.205], [-3.076, 5.327, -0.312], [-4.614, 2.664, -0.312], [0.0, 0.0, -0.312], [-1.538, 2.664, -0.312], [-4.614, 4.44, 0.312], [-6.152, 1.776, 0.312], [-1.538, 4.44, 0.312], [-3.076, 1.776, 0.312], [-4.614, 4.44, 2.199], [-6.152, 1.776, 2.199], [-1.538, 4.44, 2.199], [-3.076, 1.776, 2.199], [-6.152, 3.552, 2.83], [-1.538, 0.888, 2.83], [-3.076, 3.552, 2.83], [-4.614, 0.888, 2.83], [-6.151, 3.547, 4.719], [-1.539, 0.887, 4.724], [-3.076, 3.552, 4.723], [-4.613, 0.887, 4.724], [-4.618, 4.438, 5.347], [-6.151, 1.774, 5.351], [-1.534, 4.438, 5.347], [-3.076, 1.78, 5.353], [-1.53, 4.44, 7.231], [-4.621, 4.44, 7.231], [-6.152, 1.773, 7.237], [-3.075, 1.782, 7.244], [-3.076, 5.316, 7.845], [-1.524, 2.671, 7.87], [-4.627, 2.671, 7.87], [-6.151, 5.333, 7.894], [-3.076, 5.313, 9.719], [-1.512, 2.671, 9.764], [-6.152, 5.325, 9.796], [-4.64, 2.671, 9.764], [-3.075, 1.763, 10.259], [-1.554, 4.476, 10.46], [-4.598, 4.476, 10.46], [-6.152, 1.742, 10.528], [-4.273, 2.705, 12.051], [-1.876, 2.704, 12.052], [-3.076, 1.105, 12.292], [-6.151, 3.742, 12.608], [-1.816, 5.076, 12.885], [-4.334, 5.075, 12.886], [-6.15, 1.421, 12.974], [-3.074, 3.639, 13.55], [-3.075, 1.727, 14.119], [-6.15, 4.967, 14.254], [-1.216, 3.281, 14.479], [-4.933, 3.28, 14.478], [-1.2, 0.824, 15.222], [-4.95, 0.824, 15.223], [-3.075, 4.491, 15.428], [-6.15, 2.325, 15.846], [-3.074, 1.069, 16.152], [-6.15, 4.265, 16.432], [-4.25, 2.63, 16.689], [-1.898, 2.629, 16.689], [-1.894, 5.375, 17.48], [-4.255, 5.375, 17.48], [-6.15, 1.613, 17.734], [-3.074, 3.775, 17.932], [-6.15, 5.046, 18.379], [-3.074, 1.884, 18.78], [-4.969, 3.485, 18.827], [-1.179, 3.486, 18.827], [-1.18, 0.746, 19.733], [-4.968, 0.746, 19.733], [-3.074, 4.542, 19.838], [-6.15, 2.352, 20.087], [-3.074, 1.062, 20.702], [-6.149, 4.216, 20.877], [-4.268, 2.69, 21.02], [-1.88, 2.69, 21.021]]}}, {"contact_face": "(010)", "contact_strains_percent": [6.3, 3.7], "area_angstrom2": 49.2, "formula": "C54B20Ni64Si60", "electron_barrier_eV": 1.04, "hole_barrier_eV": 2.09, "interface_energy_J_per_m2": 1.39, "rough_electron_barrier_at_the_opposite_face_eV": 1.11, "k_mesh": [6, 4, 1], "largest_force_eV_per_angstrom": 0.083, "relaxation_settled": true, "thickest_mixed_layer_angstrom": 0.0, "contact_atoms": 84, "contact_atoms_over_3.6_angstrom_from_the_semiconductors": 56, "structure_from_the_learned_potential": {"lattice_angstrom": [[0.0, 5.327, 0.0], [-9.227, 0.0, 0.0], [-3.219, -0.814, 40.95]], "species": ["Ni", "Ni", "Ni", "Ni", "Ni", "B", "Ni", "B", "B", "B", "Ni", "Ni", "Ni", "Ni", "Ni", "Ni", "Ni", "Ni", "Ni", "Ni", "Si", "Si", "Si", "Si", "Si", "Si", "C", "C", "C", "C", "C", "C", "Si", "Si", "Si", "Si", "Si", "Si", "C", "C", "C", "C", "C", "C", "Si", "Si", "Si", "Si", "Si", "Si", "C", "C", "C", "C", "C", "C", "Si", "Si", "Si", "Si", "Si", "Si", "C", "C", "C", "C", "C", "C", "Si", "Si", "Si", "Si", "Si", "Si", "C", "C", "C", "C", "C", "C", "Si", "Si", "Si", "Si", "Si", "Si", "C", "C", "C", "C", "C", "C", "Si", "Si", "Si", "Si", "Si", "Si", "C", "C", "C", "C", "C", "C", "Si", "Si", "Si", "Si", "Si", "Si", "C", "C", "C", "C", "C", "C", "Si", "Si", "Si", "Si", "Si", "Si", "C", "C", "C", "C", "C", "C", "Si", "Si", "Si", "Si", "Si", "Si", "Ni", "Ni", "Ni", "Ni", "Ni", "Ni", "Ni", "Ni", "B", "B", "B", "B", "Ni", "Ni", "Ni", "Ni", "Ni", "Ni", "Ni", "Ni", "Ni", "Ni", "Ni", "Ni", "B", "B", "B", "B", "Ni", "Ni", "Ni", "Ni", "Ni", "Ni", "Ni", "Ni", "Ni", "Ni", "Ni", "Ni", "B", "B", "B", "B", "Ni", "Ni", "Ni", "Ni", "Ni", "Ni", "Ni", "Ni", "Ni", "Ni", "Ni", "Ni", "B", "B", "B", "B", "Ni", "Ni", "Ni", "Ni"], "cartesian_positions_angstrom": [[-2.445, 0.903, -16.517], [-7.993, 3.569, -16.503], [-7.121, 0.754, -16.452], [-3.333, 3.344, -16.44], [-4.516, 5.161, -15.442], [-2.093, 4.6, -15.433], [-1.099, 2.806, -15.426], [-8.387, 1.97, -15.398], [-6.532, 4.515, -15.355], [-3.92, 1.771, -15.352], [-0.177, 0.177, -15.352], [-5.844, 2.572, -15.31], [-8.097, 3.803, -14.08], [-2.332, 1.052, -14.073], [-7.23, 0.776, -13.983], [-3.451, 3.25, -13.837], [-1.275, 4.292, -13.536], [-4.662, 1.059, -13.496], [-0.068, 1.852, -13.486], [-5.763, 4.112, -13.454], [-3.163, 5.113, -12.401], [-8.957, 5.306, -12.394], [-1.774, 2.543, -12.336], [-7.411, 2.627, -12.323], [-4.818, 2.69, -12.119], [-6.152, 0.365, -12.066], [-3.091, 5.295, -10.47], [-9.18, 5.308, -10.47], [-1.586, 2.622, -10.446], [-7.672, 2.681, -10.406], [-4.63, 2.678, -10.285], [-6.151, 0.044, -10.263], [-1.529, 4.421, -9.857], [-9.227, 1.764, -9.845], [-3.09, 1.741, -9.771], [-7.688, 4.44, -9.745], [-4.605, 4.456, -9.716], [-6.171, 1.812, -9.66], [-1.535, 4.428, -7.941], [-9.231, 1.767, -7.93], [-3.077, 1.758, -7.888], [-7.693, 4.438, -7.867], [-4.607, 4.449, -7.848], [-6.16, 1.79, -7.811], [-1.533, 0.873, -7.271], [-0.007, 3.54, -7.266], [-3.064, 3.544, -7.255], [-7.706, 0.888, -7.233], [-4.61, 0.892, -7.212], [-6.154, 3.566, -7.208], [-9.23, 3.546, -5.366], [-1.534, 0.881, -5.369], [-6.152, 3.56, -5.331], [-7.696, 0.889, -5.346], [-3.07, 3.549, -5.36], [-4.611, 0.89, -5.334], [-7.696, 4.44, -4.72], [-9.232, 1.774, -4.724], [-4.608, 4.439, -4.717], [-6.154, 1.778, -4.717], [-1.535, 4.436, -4.728], [-3.069, 1.775, -4.724], [-7.69, 4.44, -2.836], [-9.227, 1.776, -2.836], [-4.614, 4.44, -2.836], [-6.152, 1.776, -2.836], [-1.538, 4.44, -2.836], [-3.076, 1.776, -2.836], [-6.152, 5.327, -2.205], [-7.69, 2.664, -2.205], [-3.076, 5.327, -2.205], [-4.614, 2.664, -2.205], [0.0, 0.0, -2.205], [-1.538, 2.664, -2.205], [-6.152, 5.327, -0.312], [-7.69, 2.664, -0.312], [-3.076, 5.327, -0.312], [-4.614, 2.664, -0.312], [0.0, 0.0, -0.312], [-1.538, 2.664, -0.312], [-7.69, 4.44, 0.312], [-9.227, 1.776, 0.312], [-4.614, 4.44, 0.312], [-6.152, 1.776, 0.312], [-1.538, 4.44, 0.312], [-3.076, 1.776, 0.312], [-7.69, 4.44, 2.199], [-9.227, 1.776, 2.199], [-4.614, 4.44, 2.199], [-6.152, 1.776, 2.199], [-1.538, 4.44, 2.199], [-3.076, 1.776, 2.199], [-9.227, 3.552, 2.83], [-1.538, 0.888, 2.83], [-6.152, 3.552, 2.83], [-7.69, 0.888, 2.83], [-3.076, 3.552, 2.83], [-4.614, 0.888, 2.83], [-9.224, 3.546, 4.741], [-1.527, 0.886, 4.731], [-6.162, 3.55, 4.731], [-7.694, 0.882, 4.741], [-3.072, 3.562, 4.721], [-4.618, 0.898, 4.721], [-7.695, 4.436, 5.371], [-9.222, 1.773, 5.37], [-4.622, 4.447, 5.317], [-6.162, 1.774, 5.353], [-1.528, 4.438, 5.354], [-3.067, 1.784, 5.317], [-3.062, 1.788, 7.19], [-4.626, 4.451, 7.19], [-6.159, 1.772, 7.258], [-1.527, 4.436, 7.259], [-9.217, 1.772, 7.294], [-7.698, 4.435, 7.295], [-3.091, 0.015, 7.788], [-4.596, 2.678, 7.788], [-6.146, 5.314, 7.878], [-1.542, 2.65, 7.878], [-7.684, 2.667, 7.935], [-9.23, 5.332, 7.935], [-3.117, 0.028, 9.646], [-4.575, 2.691, 9.646], [-6.14, 5.303, 9.782], [-1.555, 2.639, 9.782], [-7.68, 2.67, 9.903], [-0.014, 0.006, 9.903], [-6.031, 1.766, 10.262], [-1.661, 4.43, 10.262], [-4.525, 4.399, 10.389], [-3.167, 1.735, 10.393], [-9.229, 1.801, 10.574], [-7.689, 4.465, 10.574], [-5.892, 0.032, 11.882], [-1.791, 2.694, 11.882], [-6.766, 2.717, 12.039], [-0.922, 0.052, 12.04], [-4.217, 1.906, 12.66], [-3.463, 4.569, 12.661], [-7.958, 4.603, 12.989], [-8.953, 1.938, 12.991], [-5.266, 3.726, 13.094], [-2.418, 1.059, 13.098], [-0.56, 3.758, 13.229], [-7.121, 1.096, 13.229], [-5.726, 0.011, 14.234], [-1.952, 2.674, 14.235], [-6.531, 2.668, 14.329], [-1.144, 0.004, 14.33], [-4.234, 3.45, 14.896], [-3.444, 0.785, 14.896], [-8.049, 0.809, 15.032], [-8.854, 3.473, 15.032], [-2.135, 4.226, 16.216], [-6.709, 4.263, 16.224], [-0.966, 1.6, 16.222], [-5.543, 1.562, 16.217], [-2.924, 2.359, 16.144], [-7.493, 2.385, 16.23], [-4.755, 5.022, 16.145], [-0.185, 5.048, 16.23], [-4.287, 3.436, 17.336], [-8.889, 3.44, 17.409], [-3.391, 0.773, 17.336], [-8.013, 0.776, 17.41], [-1.984, 2.678, 18.149], [-6.581, 2.671, 18.149], [-1.096, 0.008, 18.145], [-5.692, 0.015, 18.154], [-4.409, 1.879, 19.304], [-9.033, 1.868, 19.344], [-3.268, 4.542, 19.3], [-7.868, 4.533, 19.343], [-0.592, 3.737, 19.343], [-5.21, 3.742, 19.328], [-2.467, 1.078, 19.325], [-7.082, 1.075, 19.348], [-1.093, 0.004, 20.53], [-5.722, 0.004, 20.545], [-1.955, 2.674, 20.536], [-6.58, 2.671, 20.538], [-3.4, 0.784, 21.245], [-8.025, 0.761, 21.292], [-4.267, 3.451, 21.248], [-8.872, 3.427, 21.287], [-2.105, 4.257, 22.468], [-6.699, 4.196, 22.534], [-0.988, 1.538, 22.51], [-5.546, 1.605, 22.468], [-2.908, 2.4, 22.447], [-7.501, 2.333, 22.498], [-4.771, 5.068, 22.442], [-0.169, 5.002, 22.492], [-4.288, 3.504, 23.628], [-8.9, 3.367, 23.662], [-3.359, 0.814, 23.625], [-8.041, 0.722, 23.676]]}, "structure_relaxed_in_r2scan": {"lattice_angstrom": [[0.0, 5.327, 0.0], [-9.227, 0.0, 0.0], [-3.241, -0.824, 40.907]], "species": ["Ni", "Ni", "Ni", "Ni", "Ni", "B", "Ni", "B", "B", "B", "Ni", "Ni", "Ni", "Ni", "Ni", "Ni", "Ni", "Ni", "Ni", "Ni", "Si", "Si", "Si", "Si", "Si", "Si", "C", "C", "C", "C", "C", "C", "Si", "Si", "Si", "Si", "Si", "Si", "C", "C", "C", "C", "C", "C", "Si", "Si", "Si", "Si", "Si", "Si", "C", "C", "C", "C", "C", "C", "Si", "Si", "Si", "Si", "Si", "Si", "C", "C", "C", "C", "C", "C", "Si", "Si", "Si", "Si", "Si", "Si", "C", "C", "C", "C", "C", "C", "Si", "Si", "Si", "Si", "Si", "Si", "C", "C", "C", "C", "C", "C", "Si", "Si", "Si", "Si", "Si", "Si", "C", "C", "C", "C", "C", "C", "Si", "Si", "Si", "Si", "Si", "Si", "C", "C", "C", "C", "C", "C", "Si", "Si", "Si", "Si", "Si", "Si", "C", "C", "C", "C", "C", "C", "Si", "Si", "Si", "Si", "Si", "Si", "Ni", "Ni", "Ni", "Ni", "Ni", "Ni", "Ni", "Ni", "B", "B", "B", "B", "Ni", "Ni", "Ni", "Ni", "Ni", "Ni", "Ni", "Ni", "Ni", "Ni", "Ni", "Ni", "B", "B", "B", "B", "Ni", "Ni", "Ni", "Ni", "Ni", "Ni", "Ni", "Ni", "Ni", "Ni", "Ni", "Ni", "B", "B", "B", "B", "Ni", "Ni", "Ni", "Ni", "Ni", "Ni", "Ni", "Ni", "Ni", "Ni", "Ni", "Ni", "B", "B", "B", "B", "Ni", "Ni", "Ni", "Ni"], "cartesian_positions_angstrom": [[-2.446, 0.872, -16.509], [-7.958, 3.551, -16.478], [-7.095, 0.767, -16.432], [-3.319, 3.336, -16.447], [-4.491, 5.145, -15.456], [-2.059, 4.585, -15.435], [-1.126, 2.77, -15.46], [-8.392, 1.974, -15.395], [-6.512, 4.526, -15.33], [-3.884, 1.766, -15.339], [-0.14, 0.155, -15.364], [-5.81, 2.587, -15.304], [-8.062, 3.826, -14.028], [-2.268, 1.037, -14.046], [-7.25, 0.782, -13.963], [-3.418, 3.229, -13.804], [-1.232, 4.254, -13.56], [-4.625, 1.047, -13.52], [-0.065, 1.894, -13.5], [-5.697, 4.137, -13.451], [-3.159, 5.094, -12.409], [-9.0, 5.355, -12.393], [-1.75, 2.554, -12.312], [-7.39, 2.615, -12.304], [-4.848, 2.655, -12.111], [-6.124, 0.392, -12.071], [-3.098, 5.292, -10.476], [-9.191, 5.32, -10.47], [-1.59, 2.625, -10.435], [-7.68, 2.686, -10.397], [-4.637, 2.673, -10.28], [-6.159, 0.048, -10.268], [-1.537, 4.425, -9.857], [-9.232, 1.772, -9.839], [-3.099, 1.741, -9.774], [-7.696, 4.448, -9.754], [-4.611, 4.453, -9.727], [-6.178, 1.812, -9.657], [-1.537, 4.434, -7.935], [-9.235, 1.771, -7.921], [-3.081, 1.758, -7.884], [-7.697, 4.442, -7.868], [-4.612, 4.45, -7.85], [-6.164, 1.791, -7.806], [-1.537, 0.877, -7.271], [-0.009, 3.544, -7.268], [-3.069, 3.547, -7.261], [-7.709, 0.89, -7.235], [-4.614, 0.892, -7.218], [-6.158, 3.568, -7.215], [-9.234, 3.547, -5.364], [-1.538, 0.881, -5.366], [-6.155, 3.561, -5.333], [-7.7, 0.888, -5.344], [-3.072, 3.549, -5.36], [-4.614, 0.891, -5.335], [-7.698, 4.44, -4.722], [-9.234, 1.775, -4.726], [-4.611, 4.44, -4.721], [-6.157, 1.778, -4.721], [-1.538, 4.437, -4.73], [-3.072, 1.774, -4.726], [-7.69, 4.44, -2.836], [-9.227, 1.776, -2.836], [-4.614, 4.44, -2.836], [-6.152, 1.776, -2.836], [-1.538, 4.44, -2.836], [-3.076, 1.776, -2.836], [-6.152, 5.327, -2.205], [-7.69, 2.664, -2.205], [-3.076, 5.327, -2.205], [-4.614, 2.664, -2.205], [0.0, 0.0, -2.205], [-1.538, 2.664, -2.205], [-6.152, 5.327, -0.312], [-7.69, 2.664, -0.312], [-3.076, 5.327, -0.312], [-4.614, 2.664, -0.312], [0.0, 0.0, -0.312], [-1.538, 2.664, -0.312], [-7.69, 4.44, 0.312], [-9.227, 1.776, 0.312], [-4.614, 4.44, 0.312], [-6.152, 1.776, 0.312], [-1.538, 4.44, 0.312], [-3.076, 1.776, 0.312], [-7.69, 4.44, 2.199], [-9.227, 1.776, 2.199], [-4.614, 4.44, 2.199], [-6.152, 1.776, 2.199], [-1.538, 4.44, 2.199], [-3.076, 1.776, 2.199], [-9.227, 3.552, 2.83], [-1.538, 0.888, 2.83], [-6.152, 3.552, 2.83], [-7.69, 0.888, 2.83], [-3.076, 3.552, 2.83], [-4.614, 0.888, 2.83], [-9.223, 3.549, 4.737], [-1.529, 0.889, 4.728], [-6.16, 3.553, 4.728], [-7.693, 0.885, 4.737], [-3.072, 3.562, 4.717], [-4.617, 0.899, 4.717], [-7.693, 4.44, 5.374], [-9.224, 1.776, 5.374], [-4.62, 4.449, 5.324], [-6.16, 1.777, 5.355], [-1.529, 4.44, 5.355], [-3.068, 1.785, 5.324], [-3.066, 1.788, 7.193], [-4.624, 4.452, 7.192], [-6.158, 1.776, 7.253], [-1.53, 4.439, 7.253], [-9.224, 1.78, 7.292], [-7.692, 4.444, 7.291], [-3.091, 0.016, 7.799], [-4.598, 2.68, 7.799], [-6.138, 5.322, 7.891], [-1.551, 2.658, 7.892], [-7.684, 2.673, 7.93], [-9.232, 5.336, 7.93], [-3.11, 0.027, 9.648], [-4.578, 2.69, 9.648], [-6.13, 5.311, 9.788], [-1.558, 2.648, 9.789], [-7.684, 2.675, 9.88], [-0.004, 0.011, 9.88], [-6.034, 1.784, 10.292], [-1.653, 4.448, 10.292], [-4.504, 4.394, 10.418], [-3.184, 1.73, 10.419], [-9.232, 1.801, 10.552], [-7.683, 4.465, 10.552], [-5.901, 0.041, 11.873], [-1.785, 2.704, 11.874], [-6.752, 2.736, 12.077], [-0.933, 0.073, 12.077], [-4.222, 1.88, 12.655], [-3.462, 4.546, 12.654], [-7.957, 4.585, 12.98], [-8.954, 1.921, 12.981], [-5.236, 3.701, 13.081], [-2.446, 1.038, 13.083], [-0.558, 3.743, 13.212], [-7.123, 1.08, 13.213], [-5.745, -0.03, 14.24], [-1.935, 2.634, 14.241], [-6.502, 2.629, 14.356], [-1.177, -0.035, 14.357], [-4.207, 3.452, 14.888], [-3.472, 0.79, 14.889], [-8.084, 0.818, 15.009], [-8.822, 3.48, 15.009], [-2.169, 4.228, 16.222], [-6.728, 4.28, 16.223], [-0.949, 1.617, 16.221], [-5.516, 1.56, 16.221], [-2.919, 2.343, 16.132], [-7.482, 2.373, 16.215], [-4.757, 5.004, 16.133], [-0.197, 5.036, 16.213], [-4.286, 3.43, 17.331], [-8.874, 3.442, 17.392], [-3.397, 0.773, 17.332], [-8.026, 0.775, 17.392], [-1.977, 2.669, 18.138], [-6.571, 2.651, 18.135], [-1.106, -0.011, 18.128], [-5.697, 0.006, 18.143], [-4.416, 1.866, 19.288], [-9.047, 1.848, 19.314], [-3.263, 4.529, 19.276], [-7.854, 4.514, 19.317], [-0.584, 3.731, 19.328], [-5.214, 3.739, 19.315], [-2.464, 1.073, 19.31], [-7.09, 1.069, 19.335], [-1.11, -0.017, 20.512], [-5.744, -0.012, 20.534], [-1.939, 2.656, 20.523], [-6.56, 2.652, 20.524], [-3.414, 0.783, 21.215], [-8.047, 0.769, 21.261], [-4.246, 3.461, 21.218], [-8.858, 3.426, 21.252], [-2.112, 4.264, 22.455], [-6.73, 4.204, 22.507], [-0.98, 1.543, 22.486], [-5.521, 1.613, 22.451], [-2.901, 2.393, 22.421], [-7.498, 2.323, 22.468], [-4.788, 5.061, 22.416], [-0.166, 4.995, 22.456], [-4.275, 3.505, 23.589], [-8.916, 3.37, 23.625], [-3.355, 0.804, 23.584], [-8.051, 0.725, 23.647]]}}], "notes_on_the_results": {"notes": ["the search could add or remove atoms at the chemical potentials given, as if from a reservoir, and the interface energy includes what that gained; had the two crystals been their only source, with pure elements left over, the same cells would give 1.91 J/m², or less if those elements reacted in turn"]}, "run_times": ["structure search with the learned potential PET-MAD, 3 runs (115 to 244 atoms): 1,045 to 1,859 s each on 16 vCPUs (AMD EPYC).", "r²SCAN relaxation in our DFT code, 3 runs (115 to 244 atoms): 184 to 499 s each on 16 vCPUs (AMD EPYC, Intel Xeon).", "r²SCAN single point in our DFT code (244 atoms): 6,212 s on 16 vCPUs (AMD EPYC).", "r²SCAN single point in our DFT code, 2 runs (115 to 198 atoms): 116 to 274 s each on 16 vCPUs (AMD EPYC)."]}